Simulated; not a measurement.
{"formula": "VCo3", "space_group": "Pm-3m", "property": "magnetic moments under pressure", "method": {"name": "r²SCAN, from cells of slightly less and more volume with the shape and atoms relaxed, at 0 K", "program": "dft", "known_error": "In our tests of r²SCAN on three strongly magnetic metals, the net moment's fall with pressure was within 12% of the measured one in two of them, but three times too small in YFe₂, and in 29 crystals whose d ln m/d ln V was 1 or more, another meta-GGA found no magnetic order in half, and typically differed by a factor of two in the rest."}, "notes": ["The remaining notes are on the crystal's structure and ground state.", "r²SCAN puts the magnetic metals Cr, Fe and Co too low in energy beside many of their compounds, so one that has been made can seem unstable, most of all where that element is among its competing phases.", "r²SCAN can give a metal moments that are too large, or that the real one lacks, and can choose the wrong order."], "caution": "The crystal's structure or ground state is in some doubt; see the notes after the results.", "structure": {"cell": {"a": 3.512}, "sites": [["V", "1a", 0, 0, 0], ["Co", "3c", 0, 0.5, 0.5]], "relaxed_in": "r²SCAN", "starting_structure": "a calculated one from the Open Quantum Materials Database"}, "values": {"log_moment_slope_with_log_volume": 2.23, "hydrostatic_bulk_modulus_GPa": 222}, "ground_state": {"method": "r²SCAN", "program": "dft", "energy_above_hull_meV_per_atom": 42, "magnetic_order": "ferrimagnetic"}, "notes_on_the_results": {"notes": ["With 2% less and more volume (steps of 0.02 in ln V), and the shape and atoms relaxed, in the same magnetic order, the pressure changes by +4.68 and −4.19 GPa, which is a bulk modulus of 222 GPa.", "The integral of the spin density's size, which is 1.25 μB per atom, changes by −4.35% when squeezed and by +4.57% when stretched, so d ln m/d ln V is 2.23. The net moment changes by −0.007 and +0.008 μB per formula unit.", "The remaining notes are on the crystal's structure and ground state.", "Another structure of this formula, one from the Materials Project in space group P6_3/mmc, lies 7 meV per atom below the crystal."]}, "run_times": {"this_property": ["r²SCAN relaxation in a fixed cell, 3 runs (4 atoms, 5,324 k-points, spin-polarised, 1 step): 10 to 27 s each on 16 vCPUs, summing to 64 s."]}}